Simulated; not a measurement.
{"material": "A free film of cubic (fluorite, Fm-3m) CeO2 with (111) faces, 5 layers of cations thick, at its crystal's own lattice, with 1 × (O replaced by 2 F) on each face of the cell", "series": ["A free film of cubic (fluorite, Fm-3m) CeO2 with (111) faces, 5 layers of cations thick, at its crystal's own lattice, with both faces ended alike. What changes is the ending.", "A free film of cubic (fluorite, Fm-3m) CeO2 with (111) faces, 5 layers of cations thick, at its crystal's own lattice, with n × (O replaced by 2 F) on each face of the cell. What changes is the number n."], "method": "Plane-wave PAW DFT in VASP 6.6.1, with static nuclei and a 600 eV cutoff, on a neutral periodic film of Ce20O38F4 with 14 Å of vacuum and a dipole correction. It was cut from the crystal's r²SCAN+rVV10 structure (indexed on a cell of 5.427, 5.427 and 5.427 Å at 90.0°, 90.0° and 90.0°), with a face of 7.675 × 7.675 Å at 60.0°. Energies are on a 1×2 k-mesh that is shifted off Γ. Levels are on a 2×2 one with Γ, which can miss a band's edge, and so are HSE06's energies, as differences from r²SCAN+rVV10's. One-shot HSE06 is HSE06's energy and levels on r²SCAN+rVV10's orbitals, without self-consistency. There is no vibrational energy, substrate or electrode. The learned potential PET-MAD, with an electrostatic term of ours, relaxed 429 arrangements of a face on 1 cut of the crystal, with the inside held, and then 36 whole films. With its steps, r²SCAN+rVV10 relaxed 3 structures, and this is the lowest that keeps the phase. The others ended +0.03 and +0.07 eV from it. No larger cell was searched, and no other phase unless the film fell into it. Every atom was free, with no symmetry. The other functionals' values are single points on that structure and on its crystal's. By our own marks, a film keeps its phase if at most a twentieth of its middle layers' bonds break, as few are new, and as vectors they lie within 0.35 Å of the crystal's on average. A bond that moves by over 1.2 Å counts as broken.", "known_errors": ["We have no measured energy for this sort of ending.", "The crystals' ionisation energies in HSE06, one-shot or self-consistent, against 9 from photoemission on oxides and GaN: 7% off on average (our mark is 10%), and 3 are too large in size; the changes between them are 71% off (mark 50%), and 24 of 27 go the right way. This missed our marks.", "A search with twice the effort, from another seed, found a lower form, by over 0.02 J/m², in 3 of 34 films with an ending or moved ions that keep their phase. The largest gain was 0.09 J/m², or 8% of their mean surface energy.", "The records give the forms so found, but a film with no such start may have missed as much.", "In PBEsol, Quantum ESPRESSO's energies for each area differ from VASP's by 1.1% on average, in 82 of our bare films.", "On average over the 20 of our bare CeO2 films that had both, one-shot HSE06 differs from self-consistent HSE06 by 1.1% in the energy for each area, -0.05 eV (-0.7%) in the ionisation energy and +1.02 eV (+32.1%) in the gap."], "thickness_at_the_crystal's_density_nm": 1.57, "r²SCAN+rVV10_phase": "Of the 64 bonds that its middle has as cut, it has broken 0, and it has made 0 new. As vectors they lie 0.02 Å from the crystal's. The coordination there is 8.0. So it keeps its phase.", "energies": {"about": "The film's energy over that of its crystal and the gases, for the area of its two faces, so it's their mean. The cell takes up 4 HF and gives off 2 H2O, as free molecules at 0 K.", "surface_energy_J_per_m2": {"r²SCAN+rVV10": 0.525, "r²SCAN": 0.323, "PBEsol": 0.349, "LDA": 0.476, "one-shot HSE06": 0.271, "spread_as_percent_of_the_main_value": 48}, "the_compound's_usual_phase": "cubic (fluorite, Fm-3m)", "the_film's_energy_over_that_phase's_crystal_and_the_gases_meV_per_cation": {"r²SCAN+rVV10": 167.1, "r²SCAN": 102.9, "PBEsol": 111.0, "LDA": 151.5, "one-shot HSE06": 86.2}, "coverage": "1.96 × (O replaced by 2 F) per nm²", "energy_of_the_change_from_the_bare_film_eV": {"for": "each (O replaced by 2 F)", "r²SCAN+rVV10": -1.689, "r²SCAN": -1.655, "PBEsol": -1.522, "LDA": -1.73, "one-shot HSE06": -1.695, "methods_agree_on_the_sign": "yes"}}, "r²SCAN+rVV10_stress": {"about": "The film's stress beyond its crystal's, as the mean of its two faces. It's positive where a face would shrink, and x is along the cell's first axis.", "surface_stress_N_per_m": {"xx": 1.36, "yy": 1.37, "xy": 0.0}}, "levels_eV": {"the_top's_vacuum_over_the_bottom's": {"r²SCAN+rVV10": 0.0, "r²SCAN": 0.0, "PBEsol": 0.0, "LDA": 0.0}, "about_the_edges": "Against the vacuum beside each face. The film's own edges are its last filled and first empty levels, wherever in the film they lie. The crystal's edges are those of the bulk, placed by the mean potential at the middle layers' cations, so they leave out surface states and confinement.", "the_film's_own_edges": {"r²SCAN+rVV10": {"top": {"ionisation_energy": 7.71, "electron_affinity": 5.63}, "bottom": {"ionisation_energy": 7.7, "electron_affinity": 5.62}, "gap": 2.08}, "one-shot HSE06": {"top": {"ionisation_energy": 8.27, "electron_affinity": 3.9}, "bottom": {"ionisation_energy": 8.27, "electron_affinity": 3.9}, "gap": 4.37}}, "the_crystal's_edges": {"r²SCAN+rVV10": {"top": {"ionisation_energy": 7.83, "electron_affinity": 5.65}, "bottom": {"ionisation_energy": 7.82, "electron_affinity": 5.65}, "gap": 2.18}, "one-shot HSE06": {"top": {"ionisation_energy": 8.38, "electron_affinity": 3.93}, "bottom": {"ionisation_energy": 8.37, "electron_affinity": 3.93}, "gap": 4.44}}, "change_in_the_crystal's_ionisation_energy_from_the_bare_film_as_the_faces'_mean": {"r²SCAN+rVV10": 1.16, "one-shot HSE06": 1.16, "methods_agree_on_the_sign": "yes"}}, "r²SCAN+rVV10_structure": {"about": "Coordinations are Hoppe's effective ones, with their weighted bond lengths. An anion's charge is Bader's, with its hydrogens'. A face's anions are those down to 1.2 Å under its outer layer of cations.", "space_group_within_0.05_A": "P-3m1", "its_cut_leaves_two_like_faces": true, "the_crystal": {"coordination": 8.0, "bond_A": 2.35, "bader_charge_e": 2.39, "anions": ["8 O on 4 cations at 2.35 Å, -1.19 e"]}, "layers_of_cations_from_the_top": {"coordination": [6.8, 8.0, 8.0, 8.0, 6.8], "bond_A": [2.309, 2.35, 2.35, 2.349, 2.309], "bader_charge_e": [2.4, 2.39, 2.39, 2.39, 2.4]}, "spacings_between_them_A": [3.125, 3.136, 3.136, 3.125], "their_changes_from_the_crystal's_percent": [-0.3, 0.1, 0.1, -0.3], "each_face's_anions_and_any_foreign_ones_inside": {"top": ["1 F on 1 cation at 2.05 Å, -0.65 e", "1 F on 3 cations at 2.51 Å, -0.79 e", "3 O on 3 cations at 2.29 Å, -1.14 e", "4 O on 4 cations at 2.35 Å, -1.19 e"], "bottom": ["1 F on 1 cation at 2.05 Å, -0.65 e", "1 F on 3 cations at 2.51 Å, -0.79 e", "3 O on 3 cations at 2.29 Å, -1.14 e", "4 O on 4 cations at 2.35 Å, -1.19 e"]}, "cell_A": [[7.675, 0.0, 0.0], [3.837, 6.646, 0.0], [0.0, 0.0, 30.9]], "fractional_positions": {"F": "0.8305 0.8361 0.7738; 0.4972 0.5025 0.7339; 0.4971 0.5024 0.2661; 0.1638 0.1687 0.2262", "O": "0.0079 0.4809 0.7241; 0.0079 0.0133 0.7241; 0.4755 0.0133 0.7241; 0.6585 0.1799 0.6787; 0.6585 0.6638 0.6787; 0.1745 0.6638 0.6787; 0.1638 0.1692 0.6730; 0.8304 0.8359 0.6285; 0.3306 0.3359 0.6266; 0.3305 0.8357 0.6266; 0.8303 0.3359 0.6266; 0.4971 0.5025 0.5764; 0.9964 0.5039 0.5760; 0.4985 0.0018 0.5760; 0.9965 0.0018 0.5760; 0.6638 0.1692 0.5255; 0.1638 0.6691 0.5255; 0.6638 0.6691 0.5254; 0.1638 0.1692 0.5250; 0.8304 0.8359 0.4750; 0.3304 0.8358 0.4745; 0.8305 0.3358 0.4745; 0.3305 0.3358 0.4745; 0.9978 0.5011 0.4240; 0.4958 0.0031 0.4240; 0.9978 0.0031 0.4240; 0.4971 0.5025 0.4236; 0.1640 0.6690 0.3734; 0.6637 0.1693 0.3734; 0.6637 0.6690 0.3734; 0.1637 0.1692 0.3715; 0.8305 0.8357 0.3270; 0.8197 0.3411 0.3213; 0.3358 0.8251 0.3213; 0.3358 0.3412 0.3213; 0.5188 0.9916 0.2759; 0.9863 0.9916 0.2759; 0.9863 0.5239 0.2759", "Ce": "0.8304 0.8359 0.7073; 0.3246 0.3301 0.7010; 0.8420 0.3300 0.7010; 0.3247 0.8474 0.7010; 0.6642 0.6695 0.6020; 0.6641 0.1684 0.6020; 0.1630 0.6695 0.6020; 0.1638 0.1692 0.5998; 0.9971 0.0025 0.5000; 0.4971 0.5025 0.5000; 0.9971 0.5025 0.5000; 0.4971 0.0025 0.5000; 0.8304 0.8358 0.4001; 0.3301 0.3354 0.3980; 0.3301 0.8365 0.3980; 0.8312 0.3354 0.3980; 0.6696 0.1575 0.2990; 0.1523 0.6748 0.2990; 0.6695 0.6749 0.2990; 0.1637 0.1691 0.2927"}}, "run_times": ["a crystal's r²SCAN+rVV10 relaxation in VASP, with steps from PET-MAD (12 atoms): 352 s on 16 vCPUs (AMD EPYC).", "a search of the faces with the learned potential PET-MAD, 5 runs (60 to 62 atoms): 247 to 457 s each on 16 vCPUs (AMD EPYC, Intel Xeon).", "a film's r²SCAN+rVV10 relaxation in VASP, with steps from PET-MAD, 4 runs (60 to 62 atoms): 969 to 1,607 s each on 16 vCPUs (AMD EPYC).", "relaxations with the learned potential PET-MAD, 3 runs (60 to 62 atoms): 36 to 51 s each on 8 vCPUs (AMD EPYC, Intel Xeon).", "a film's single points in VASP, in r²SCAN+rVV10, r²SCAN, PBEsol and the LDA, with Bader's charges by critic2, 2 runs (60 to 62 atoms): 1,723 to 1,842 s each on 16 vCPUs (AMD EPYC, Intel Xeon).", "a film's one-shot HSE06 single point in VASP, after one in r²SCAN+rVV10 (62 atoms): 1,044 s on 32 vCPUs (Intel Xeon).", "a crystal's single points in VASP, in r²SCAN+rVV10, r²SCAN, PBEsol and the LDA, with Bader's charges by critic2 (12 atoms): 293 s on 8 vCPUs (AMD EPYC).", "a crystal's one-shot HSE06 single point in VASP, after one in r²SCAN+rVV10, 2 runs (12 atoms): 158 to 284 s each on 8 vCPUs (AMD EPYC).", "a crystal's single points in VASP, in r²SCAN+rVV10, r²SCAN, PBEsol and the LDA, with Bader's charges by critic2 (12 atoms): 230 s on 16 vCPUs (AMD EPYC).", "a film's one-shot HSE06 single point in VASP, after one in r²SCAN+rVV10 (60 atoms): 2,303 s on 16 vCPUs (Intel Xeon).", "a molecule's r²SCAN+rVV10 relaxation in VASP, and its single points in the other functionals, 2 runs (2 to 3 atoms): 457 to 496 s each on 16 vCPUs (AMD EPYC)."]}